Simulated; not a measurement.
{"property": "core-level binding energies and their shifts (XPS)", "surface": "bare Si(100), with buckled dimers (p(2×2))", "species": "Br2 (bromine), after a reaction on the surface. It is split into 2 × Br (bonded to the surface's Si). Within the adsorbate 1 Br–Br bond opened.", "structure_from": "r²SCAN+rVV10 in our DFT code relaxed it, after a search with a learned potential. That search was for the whole adsorbate and met this product on the way, so other products may lie lower, and the barrier to it wasn't calculated. In that functional it lies at -4.94 eV from the clean slab and the free adsorbate.", "series": ["Core levels of the products of the adsorption of the halogens on bare Si(100), with buckled dimers (p(2×2)), changing the halogen", "Core levels of the products of the adsorption of Br2 on Si(100), changing how the surface is ended"], "slab": "The slab was cut from the bulk crystal, with 7 atomic layers and an H-capped back. The lowest 2 layers and their H are held. Here its cell has 56 Si, 16 H and 2 Br in all, on 1.18 nm², which makes 0.85 of the added species per nm². The p(2×2) buckling stands in for the real face's closely related c(4×2).", "definition": "A binding energy is the energy that takes one electron out of that atom's core shell, with the other electrons relaxed and the nuclei held, as in the main line of an X-ray photoelectron spectrum (XPS). It counts from the clean face's vacuum level, with the substrate's own lines held where they are on the clean face, as spectra are aligned in practice. A measured spectrum counts from the sample's Fermi level, and so lies several eV lower, so it's the distances between the lines here, the substrate's included, that compare with one. A shift is this line less the other, so that a positive one is a higher binding energy. Its initial-state part is the change in the depth of the shell's Kohn–Sham level without a hole, and its final-state part is the rest, which is negative where the hole is better screened. Satellites, multiplets and vibrations are left out.", "method": "Plane-wave PAW DFT in VASP 6.6.1, in r²SCAN, HSE06 and PBEsol, all on that one structure, with a cutoff of 450 eV, real-space projectors, Gaussian smearing of 0.05 eV, a shifted 2×2 mesh, and the Coulomb kernel cut off across the vacuum. The PAW files are Si_GW, H and Br_GW. Each energy is the difference of two self-consistent total energies, with and without the hole (ΔSCF). The hole is spherical and has no spin, and the rest of the core is frozen. The runs have no spin. The electron leaves the slab. Our own classical correction turns the thin slab, with a hole in every cell, into a thick solid with one hole. It treats the hole as a charge in a layered dielectric (after Komsa and Pasquarello, Phys. Rev. Lett. 110, 095505, 2013), whose permittivity is the slab's own answer to a field in r²SCAN. With a hole the bands' fillings are held, with few or no empty bands, so VASP's warnings of too few bands and of their order are expected. The energy is minimised until a step gains under 3 meV, or for at most 16 steps (twice, if those still gain over 30), in PBEsol from the ground state's orbitals, and then in each other functional from the last one's. That aims at the state which grows out of the ground state, though where the hole pulls an empty level down, electrons can drift into it. HSE06 took one point of that mesh, plus r²SCAN's change from there to the whole mesh. Charges are Bader's, from critic2, and count the hole's own. They're only a rough guide to a shift, since a hole makes its atom's basin swell, and the border between two atoms of one element moves easily. So a species' gain of Bader electrons overstates what the hole draws from the slab, most of all where its atom is bonded to the surface. A bond here is a distance within about 0.4 Å of the sum of two covalent radii.", "scale": "The calculation gives only differences, so each functional is made to match one measured line of each element, which no shift depends on: Br 3d5/2 at 77.36 eV in HBr gas (as given by Beach, 1985); Si 2p3/2 at 107.1 eV in SiH4 gas (our estimate from the 107.3 eV that Ozaki et al., 2016 give for Si 2p, which we take for the doublet's centre).", "known_errors": "Our lab check was on bare and ended faces of Si, Ge, diamond and SiC, small organic molecules on Si and Ge, and bare III–V faces. r²SCAN missed 31 measured shifts between two lines of one element in one sample by 0.12 eV on average, or 25% of their mean size (HSE06 by 0.12 eV and PBEsol by 0.14 eV), and by 0.6 at most, and had the right sign in 24 of the 25 of 0.2 eV or more. It missed 6 distances between lines of unlike elements by 0.17 eV on average, or 0.06% (HSE06 by 0.16 eV and PBEsol by 0.24 eV), and by 0.3 at most. In a change of those from one species or surface to another it missed by 0.23 eV, or 25% of the changes' mean size. That met our own marks. It had no case like this one, with such a species on this sort of substrate, so these values' errors may be larger. On the molecules by which we chose the PAW files, r²SCAN's shifts differed on average from those of all-electron PySCF, whose whole core relaxes, by 0.08 eV for Br (3%; 4 molecules; 0.01 eV in the final-state part alone) and 0.18 eV for Si (7%; 6 molecules; 0.11 eV in the final-state part alone). In tests on a few insulators and semiconductors, a line moved by 0.03 eV on average and 0.16 at most with the holes twice as far apart, at the same coverage (21 holes, in PBEsol); by 0.03 eV on average and 0.10 at most with a thicker slab (9 holes, in PBEsol); by 0.01 eV on average and 0.08 at most with a finer k-mesh (15 holes, in PBEsol); by 0.03 eV on average and 0.13 at most with a cutoff of 600 eV and exact projectors (9 holes, in r²SCAN). No shift of a surface species from a free molecule was checked against measurements, and such a one also has the error of the face's vacuum level. The lines are for this coverage, and include the field of the species in the other cells. In three PBEsol tests outside metals, a quarter of the coverage moved a line by 0.14 to 0.37 eV, or 14 to 27% of the species' change to the vacuum level. A line also depends on its structure: bonds 0.02 Å shorter moved one molecule's Hf 4f by 0.22 eV.", "substrate": {"about": "Its own lines are of a hole on one atom near the clean slab's middle, which is only 4 Å under its outermost atoms, moved by their initial-state shifts to the mean of that element's atoms there.", "binding_energy_eV": {"Si 2p3/2": {"r²SCAN": 104.24, "HSE06": 104.29, "PBEsol": 104.34}}, "standard_deviation_of_those_atoms'_levels_in_r²SCAN_eV": {"Si": 0.17}, "electronic_permittivity_in_the_slab's_middle_in_r²SCAN": 12.4, "change_of_the_vacuum_level_from_the_clean_face's_in_r²SCAN_eV": 0.2}, "lines": [{"line": "Br 3d5/2", "atom": "Br1", "which_is": "Br, bonded to Si of the surface", "atoms_like_it_with_itself": 2, "bond_lengths_ang": {"surface Si": [2.24]}, "height_over_the_clean_face's_outermost_heavy_atom_ang": 1.8, "binding_energy_eV": {"r²SCAN": 74.14, "HSE06": 74.09, "PBEsol": 74.1}, "shifts": [{"from": "free Br2's Br bonded to Br", "eV": {"r²SCAN": -3.33, "HSE06": -3.36, "PBEsol": -3.37}, "initial-state_part_in_r²SCAN_eV": -1.07, "final-state_part_in_r²SCAN_eV": -2.26}], "in_r²SCAN": {"bader_charge_without_and_with_the_hole_e": [-0.67, 0.03], "species'_gain_of_bader_electrons_with_the_hole": 0.27, "range_of_the_like_atoms'_initial-state_shifts_from_this_one_eV": [0.0, 0.16], "correction_for_the_hole's_images_already_included_eV": 2.6}}, {"line": "Si 2p3/2", "atom": "Si2", "which_is": "surface Si bonded to 3 Si, and to Br of the species", "atoms_like_it_with_itself": 2, "bond_lengths_ang": {"Si": [2.36, 2.36, 2.42], "species Br": [2.24]}, "height_over_the_clean_face's_outermost_heavy_atom_ang": -0.3, "binding_energy_eV": {"r²SCAN": 104.95, "HSE06": 105.02, "PBEsol": 104.98}, "shifts": [{"from": "the substrate's own line", "eV": {"r²SCAN": 0.7, "HSE06": 0.72, "PBEsol": 0.64}, "initial-state_part_in_r²SCAN_eV": 0.54, "final-state_part_in_r²SCAN_eV": 0.16}], "in_r²SCAN": {"bader_charge_without_and_with_the_hole_e": [0.49, -0.7], "range_of_the_like_atoms'_initial-state_shifts_from_this_one_eV": [0.0, 0.27], "correction_for_the_hole's_images_already_included_eV": 2.37}}], "agreement_of_the_functionals": {"shifts_whose_sign_they_agree_on": 2, "shifts_whose_sign_they_disagree_on": 0, "their_mean_span": "0.06 eV, or 3% of the shifts' mean size"}, "clean_face's_top_atoms'_binding_energies_in_r²SCAN_eV": ["Si bonded to 3 Si, 0.0 Å deep: 103.74", "Si bonded to 4 Si, 1.5 Å deep: 104.27", "Si bonded to 3 Si, 0.7 Å deep: 104.46"], "structure": {"about": "In Å, with z along the outward normal. The atoms with lines are numbered, and the rest of the species and the slab's nearest atoms follow.", "cell_ang": [[10.872, 0.0, 0.0], [0.0, 10.872, 0.0], [0.0, 0.0, 22.0]], "atoms": ["Br1 0.00 0.00 0.00", "Si2 -0.55 0.56 -2.10", "Br -2.86 2.86 0.00", "Si -2.26 2.26 -2.07", "Si 1.23 1.58 -3.25", "Si -1.58 -1.23 -3.25", "Si -2.78 0.09 -4.78", "Si -0.09 2.78 -4.78"]}, "run_times": ["the ground state of a slab in VASP, in PBEsol and then r²SCAN, with its answer to a field (74 atoms): 362 s on 16 vCPUs (AMD EPYC).", "the ground state of a slab in VASP, in PBEsol and then r²SCAN and then HSE06 (74 atoms): 323 s on 16 vCPUs (Intel Xeon).", "a core hole of a slab in VASP, in PBEsol and then r²SCAN, 2 runs (74 atoms): 189 to 252 s each on 16 vCPUs (AMD EPYC, Intel Xeon).", "a core hole of a slab in VASP, in PBEsol and then r²SCAN and then HSE06, 2 runs (74 atoms): 197 to 348 s each on 16 vCPUs (AMD EPYC, Intel Xeon)."]}